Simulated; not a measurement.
{"formula": "Hg4TeSe2S", "space_group": "I-42m", "property": "surface energy and work function", "of": {"face": "(1 0 1)", "terminations": ["half a plane of Hg, with Te at 0.78 Å beneath it as cut", "half a plane of Hg, with Se at 0.60 Å beneath it as cut"]}, "method": {"name": "r²SCAN+rVV10 on a slab", "program": "dft"}, "notes": ["The cut leaves half of one plane on each side, and a face that ends in a whole plane can have very different values.", "The cut breaks 4.7 Hg–Se (2.67 Å), 3.5 Hg–Te (2.80 Å) and 1.2 Hg–S (2.56 Å) bonds per nm², for the two new faces together.", "The slab's two sides differ, so its energy and stress are their means, and any pair of numbers is in the order of the terminations.", "The slab is bare and stoichiometric. A learned potential (PET-OMat) chose its cut and starting positions, from which r²SCAN+rVV10 relaxed it, with its middle held.", "The values leave out spin–orbit coupling."], "caution": "Some of these results are doubtful; see the notes after them.", "structure": {"cell": {"a": 6.181, "c": 12.323}, "sites": [["Hg", "8i", 0.2331, 0.2331, 0.374], ["Te", "2a", 0, 0, 0], ["Se", "4d", 0, 0.5, 0.25], ["S", "2b", 0, 0, 0.5]], "relaxed_in": "r²SCAN+rVV10", "starting_structure": "a calculated one from the Alexandria database", "slab": {"atoms": 48, "thickness_A": 16.6, "surface_cell": {"a": 6.18, "b": 13.79, "gamma": 90.0}}}, "values": {"mean_surface_energy_J_per_m2": null, "work_function_eV": null}, "ground_state": {"method": "r²SCAN+rVV10", "program": "dft", "energy_above_hull_meV_per_atom": 30, "magnetic_order": "none"}, "notes_on_the_results": {"notes": ["More than 3.5 Å below the face, neighbouring atoms move 0.5 Å against each other as the slab relaxes, so it may no longer be a piece of this crystal. So its figures are unreliable, and none is given as a value.", "The remaining notes are on the crystal's structure and ground state.", "The ground state's bands, in r²SCAN+rVV10, touch or overlap only slightly, and that functional can close a real gap."], "on_the_method": {"known_error": "None applies, since it gives no value."}}, "run_times": {"this_property": ["The learned potential PET-OMat, first guess at the structure, which DFT may not use (8 atoms): 8 s on 4 vCPUs (AMD EPYC).", "The learned potential PET-OMat, screening and relaxations of candidate slabs, 3 runs (at most 112 atoms): from 73 s (1 face) to 6.0 min (13 faces) on 16 vCPUs, summing to 9.8 min.", "r²SCAN+rVV10 relaxation in a fixed cell, 6 runs (cell with vacuum): from 64 s (24 atoms, 25 k-points, 7 steps) to 5.9 min (48 atoms, 18 k-points, 9 steps) on 16 vCPUs (AMD EPYC), summing to 20 min.", "r²SCAN+rVV10 single point, 10 runs: from 33 s (8 atoms, 891 k-points) to 3.7 min (48 atoms, 40 k-points, cell with vacuum) on 16 vCPUs (AMD EPYC), summing to 18 min.", "r²SCAN+rVV10 single point with band energies, 5 runs (cell with vacuum): from 91 s (24 atoms, 64 k-points, bands at 13 k-points) to 4.7 min (48 atoms, 36 k-points, bands at 14 k-points) on 16 vCPUs (AMD EPYC), summing to 15 min.", "Together these used 17 vCPU-hours.", "These runs were for 6 cuts of its faces together."]}}